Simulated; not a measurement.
{"material": "amorphous P₀.₇La₀.₃O₂.₂ on 4H-SiC", "family": "amorphous insulators on GaN and silicon carbide", "design": {"channel": "4H-SiC", "host": "P", "guest": "La", "share": 0.3, "nitrogen": 0}, "what": "one cell of amorphous P₀.₇La₀.₃O₂.₂", "formula": "La10O75P24", "method": "Quenched from the melt with the learned potential PET-MAD, which also gave the vibrations, and relaxed with its cell in r²SCAN (our DFT code). The gap with vibrations is from one snapshot, so its difference from the gap at rest is noisy. A gap is at Γ. It passes over one filled level for every 20 anions, and up to as many empty ones that are spread over fewer than ten atoms. The optical permittivity is from r²SCAN in VASP.", "check_against_measurements": {"summary": "Barriers for holes were compared with 18 photoemission values from three groups, mostly of simple oxides on GaN. A change of insulator within one group's values was 0.63 eV off, against 1.03 eV for predicting no change, but among the metal oxides alone it was hardly better than predicting no change. Barriers for electrons failed the same check (1.6 eV off, no better than no change), and oxynitrides, the interface's own dipole and the other properties are unchecked.", "properties": {"barrier for holes": {"bar": "missed, with an error in a change of 0.63 eV, where 0.5 was allowed and predicting no change gives 1.03", "least_change_taken_as_resolved": "0.65 eV"}}, "failed": {"barrier for electrons": "an error in a change of 1.63 eV, against a bar of 0.50 and 1.60 for predicting no change"}}, "known_limit": "Against 12 measured cases on GaN and SiC, ten of this method's conduction edges were within about 0.8 eV, as often high as low. MgO's was about 3 eV too low, and that of an oxide of Al and Ti 1.5 eV too high. So a change in the barrier for electrons between insulators was no better than predicting none.", "caveats": ["By our own rule, a cell is partly crystallised if its cations' strongest Bragg peak is over half a perfect crystal's. Glassy ones have 0.15 to 0.4 of it, and some lie between.", "The hybrid's gaps of these glasses can miss those of real films by about 2 eV either way. Silica's is 9.9 eV against a measured 8.9 (Afanas'ev and Stesmans, 2000), and MgO's barriers on GaN are 2.3 eV for holes and 0.1 for electrons, against a measured 1.2 and 2.8 (Supardan and colleagues, 2019)."], "quench_ps": 13.8, "partly_crystallised": false, "density_g_cm3": 3.055, "optical_permittivity_zz": 2.392, "gap_ev": {"r2scan": 4.863, "hse06": 6.952, "dielectric_dependent_pbe0": 8.985, "dielectric_dependent_pbe0_with_vibrations": 8.64}, "cations": {"La": {"anions_around": 7.0, "median_bond_angstrom": 2.482}, "P": {"anions_around": 4.0, "median_bond_angstrom": 1.533}}, "largest_force_left_ev_angstrom": 0.046, "structure_from_learned_potential": {"lattice_angstrom": [[12.333, 0.0, 0.0], [0.0, 12.333, 0.0], [0.0, 0.0, 12.333]], "sites_fractional": [["La", 0.4512, 0.24, 0.1076], ["O", 0.2422, 0.5472, 0.4781], ["O", 0.2138, 0.7814, 0.5061], ["La", 0.1329, 0.8186, 0.6763], ["O", 0.9471, 0.7599, 0.7128], ["O", 0.1164, 0.2758, 0.0521], ["O", 0.9052, 0.7977, 0.912], ["O", 0.957, 0.7595, 0.4048], ["O", 0.1759, 0.2713, 0.8593], ["O", 0.2244, 0.6633, 0.7493], ["O", 0.3353, 0.9559, 0.9096], ["O", 0.772, 0.8072, 0.2079], ["O", 0.2585, 0.6867, 0.3295], ["O", 0.8285, 0.8947, 0.4612], ["O", 0.0441, 0.2537, 0.2438], ["La", 0.4349, 0.5942, 0.543], ["O", 0.7937, 0.3442, 0.3316], ["O", 0.7788, 0.0752, 0.0593], ["La", 0.606, 0.7844, 0.741], ["P", 0.6075, 0.4721, 0.9731], ["O", 0.5984, 0.5907, 0.668], ["La", 0.1427, 0.9428, 0.2068], ["P", 0.6981, 0.3605, 0.2596], ["O", 0.0759, 0.7656, 0.2399], ["O", 0.358, 0.2476, 0.9447], ["O", 0.7466, 0.1193, 0.8698], ["O", 0.2829, 0.9314, 0.7195], ["O", 0.4755, 0.8617, 0.0234], ["P", 0.9565, 0.8865, 0.4346], ["P", 0.3488, 0.6427, 0.7613], ["O", 0.8094, 0.1143, 0.6408], ["O", 0.6558, 0.2572, 0.2112], ["O", 0.4201, 0.4957, 0.2623], ["P", 0.7043, 0.909, 0.4744], ["P", 0.3731, 0.976, 0.7863], ["O", 0.9843, 0.2467, 0.8967], ["P", 0.6893, 0.1039, 0.979], ["O", 0.0748, 0.6039, 0.3681], ["O", 0.5253, 0.2222, 0.7305], ["O", 0.6524, 0.8772, 0.3597], ["P", 0.3112, 0.4824, 0.1902], ["La", 0.8127, 0.669, 0.0693], ["O", 0.5185, 0.412, 0.0275], ["O", 0.8739, 0.4949, 0.03], ["La", 0.1968, 0.5928, 0.9476], ["P", 0.2983, 0.3178, 0.8665], ["P", 0.0796, 0.3135, 0.9343], ["P", 0.292, 0.7911, 0.4117], ["O", 0.3719, 0.6478, 0.8825], ["P", 0.0256, 0.7952, 0.9695], ["O", 0.6555, 0.8357, 0.5559], ["O", 0.7128, 0.3893, 0.9686], ["P", 0.2008, 0.583, 0.3719], ["P", 0.0978, 0.1948, 0.1517], ["P", 0.598, 0.8896, 0.0392], ["O", 0.6669, 0.7993, 0.0019], ["P", 0.669, 0.5408, 0.7579], ["O", 0.855, 0.2932, 0.0824], ["O", 0.3047, 0.3712, 0.1456], ["O", 0.7366, 0.441, 0.1637], ["O", 0.4864, 0.9343, 0.7732], ["O", 0.7372, 0.4465, 0.7207], ["O", 0.7226, 0.6353, 0.8153], ["O", 0.9668, 0.9456, 0.7913], ["O", 0.8496, 0.1363, 0.4381], ["O", 0.689, 0.2303, 0.5349], ["O", 0.3715, 0.1025, 0.782], ["O", 0.1151, 0.7835, 0.8869], ["O", 0.2912, 0.4354, 0.8902], ["O", 0.3722, 0.5351, 0.7034], ["O", 0.2725, 0.8883, 0.3403], ["P", 0.4801, 0.4037, 0.3356], ["O", 0.0139, 0.1066, 0.1127], ["O", 0.5847, 0.4851, 0.8469], ["O", 0.4642, 0.432, 0.4515], ["O", 0.0158, 0.9057, 0.5368], ["O", 0.4071, 0.7626, 0.4421], ["O", 0.2025, 0.1349, 0.1745], ["O", 0.2173, 0.4944, 0.2814], ["O", 0.6838, 0.03, 0.4962], ["O", 0.6172, 0.992, 0.9687], ["O", 0.6078, 0.1886, 0.0032], ["O", 0.4514, 0.2939, 0.2971], ["O", 0.9853, 0.9533, 0.3373], ["O", 0.2982, 0.576, 0.1147], ["O", 0.7766, 0.8672, 0.7721], ["O", 0.0729, 0.4338, 0.933], ["La", 0.8615, 0.1747, 0.2505], ["P", 0.7669, 0.1358, 0.5272], ["O", 0.765, 0.0085, 0.2621], ["O", 0.2832, 0.8851, 0.0865], ["O", 0.029, 0.9015, 0.0333], ["O", 0.0164, 0.6913, 0.0353], ["P", 0.7108, 0.9036, 0.2456], ["O", 0.6085, 0.9195, 0.1637], ["P", 0.8953, 0.8433, 0.7846], ["P", 0.4091, 0.1973, 0.6979], ["P", 0.8049, 0.4, 0.0596], ["La", 0.7041, 0.2567, 0.7264], ["O", 0.9138, 0.6358, 0.2453], ["O", 0.4135, 0.0469, 0.0791], ["O", 0.4166, 0.7282, 0.6975], ["O", 0.6456, 0.5762, 0.0223], ["La", 0.9337, 0.0686, 0.9368], ["O", 0.6049, 0.433, 0.3103], ["O", 0.338, 0.2959, 0.7471], ["P", 0.0026, 0.6929, 0.3027], ["P", 0.3721, 0.9446, 0.0309], ["O", 0.3798, 0.1731, 0.5869]]}, "structure_after_r2scan": {"lattice_angstrom": [[12.019, -0.199, -0.332], [-0.199, 12.425, 0.216], [-0.332, 0.216, 12.146]], "sites_fractional": [["La", 0.4417, 0.2323, 0.1242], ["O", 0.2597, 0.5534, 0.4687], ["O", 0.2236, 0.7839, 0.4935], ["La", 0.1441, 0.8211, 0.6631], ["O", 0.9466, 0.7737, 0.6927], ["O", 0.1004, 0.2963, 0.0584], ["O", 0.9139, 0.7936, 0.8955], ["O", 0.9599, 0.7604, 0.4035], ["O", 0.1606, 0.2732, 0.8664], ["O", 0.2233, 0.6563, 0.7416], ["O", 0.3264, 0.9769, 0.9013], ["O", 0.7832, 0.8207, 0.1969], ["O", 0.2642, 0.6963, 0.3156], ["O", 0.832, 0.8811, 0.4735], ["O", 0.0587, 0.2287, 0.2515], ["La", 0.4566, 0.6024, 0.5361], ["O", 0.7998, 0.318, 0.3522], ["O", 0.7853, 0.0794, 0.0572], ["La", 0.6012, 0.7824, 0.7609], ["P", 0.6041, 0.4686, 0.9935], ["O", 0.6068, 0.5979, 0.6883], ["La", 0.142, 0.951, 0.1982], ["P", 0.7012, 0.3472, 0.2792], ["O", 0.0716, 0.7769, 0.2369], ["O", 0.3536, 0.2451, 0.9463], ["O", 0.7269, 0.1286, 0.8683], ["O", 0.2824, 0.9556, 0.7038], ["O", 0.4579, 0.8593, 0.0092], ["P", 0.955, 0.8867, 0.4276], ["P", 0.3517, 0.6406, 0.7476], ["O", 0.8011, 0.1025, 0.6529], ["O", 0.6448, 0.254, 0.2218], ["O", 0.4263, 0.4924, 0.28], ["P", 0.7026, 0.8828, 0.4781], ["P", 0.3764, 0.9899, 0.7809], ["O", 0.9634, 0.2569, 0.8958], ["P", 0.6826, 0.1074, 0.9836], ["O", 0.0796, 0.6099, 0.3641], ["O", 0.5148, 0.268, 0.7133], ["O", 0.657, 0.8508, 0.357], ["P", 0.3194, 0.4838, 0.1932], ["La", 0.815, 0.673, 0.0558], ["O", 0.5108, 0.4074, 0.0434], ["O", 0.8798, 0.4982, 0.0536], ["La", 0.2054, 0.5938, 0.9408], ["P", 0.2893, 0.3169, 0.8676], ["P", 0.0651, 0.3238, 0.9323], ["P", 0.3025, 0.7974, 0.4006], ["O", 0.3883, 0.648, 0.8694], ["P", 0.0382, 0.7978, 0.9586], ["O", 0.6537, 0.8033, 0.5567], ["O", 0.7102, 0.39, 0.9944], ["P", 0.2084, 0.5909, 0.3619], ["P", 0.1044, 0.1967, 0.1453], ["P", 0.585, 0.8821, 0.0316], ["O", 0.6492, 0.7967, 0.9834], ["P", 0.6753, 0.5405, 0.7819], ["O", 0.8616, 0.2966, 0.1084], ["O", 0.3035, 0.3732, 0.1536], ["O", 0.7452, 0.436, 0.1911], ["O", 0.4839, 0.9321, 0.7811], ["O", 0.7387, 0.4476, 0.7433], ["O", 0.7372, 0.6293, 0.8458], ["O", 0.9714, 0.953, 0.7812], ["O", 0.8452, 0.1116, 0.4495], ["O", 0.6755, 0.2016, 0.526], ["O", 0.4016, 0.1136, 0.7753], ["O", 0.1274, 0.7909, 0.8765], ["O", 0.2904, 0.4343, 0.8868], ["O", 0.3761, 0.5375, 0.6906], ["O", 0.2832, 0.8969, 0.3283], ["P", 0.485, 0.3958, 0.3568], ["O", 0.0223, 0.1071, 0.0971], ["O", 0.5832, 0.4865, 0.8638], ["O", 0.4766, 0.4269, 0.473], ["O", 0.0328, 0.9143, 0.5214], ["O", 0.4211, 0.7699, 0.4335], ["O", 0.2185, 0.1478, 0.1545], ["O", 0.2159, 0.5056, 0.2704], ["O", 0.6769, 0.0001, 0.5041], ["O", 0.6133, 0.9909, 0.9739], ["O", 0.6001, 0.1831, 0.0166], ["O", 0.446, 0.2898, 0.3172], ["O", 0.9656, 0.9551, 0.3238], ["O", 0.3202, 0.576, 0.1112], ["O", 0.7762, 0.8705, 0.7604], ["O", 0.0649, 0.4431, 0.9191], ["La", 0.8667, 0.159, 0.2607], ["P", 0.7581, 0.1114, 0.533], ["O", 0.7344, 0.0104, 0.2607], ["O", 0.2676, 0.8852, 0.0733], ["O", 0.0348, 0.9034, 0.0195], ["O", 0.0328, 0.6944, 0.0287], ["P", 0.7055, 0.896, 0.2421], ["O", 0.5941, 0.8897, 0.1603], ["P", 0.8992, 0.8495, 0.7694], ["P", 0.3999, 0.2171, 0.689], ["P", 0.8098, 0.4023, 0.0862], ["La", 0.7007, 0.2601, 0.7109], ["O", 0.9079, 0.6401, 0.2422], ["O", 0.4137, 0.0384, 0.0856], ["O", 0.4126, 0.732, 0.68], ["O", 0.6434, 0.5722, 0.045], ["La", 0.927, 0.0699, 0.9212], ["O", 0.6146, 0.4196, 0.3344], ["O", 0.3144, 0.2927, 0.745], ["P", 0.0012, 0.6988, 0.3003], ["P", 0.3622, 0.9466, 0.0246], ["O", 0.3601, 0.1894, 0.5784]]}, "run_times": ["r²SCAN and HSE06 on the channel's crystal in our DFT code (8 atoms): 8 s on 16 vCPUs (Intel Xeon).", "melt, quench and vibrations of the glass with PET-MAD, 6 runs (109 atoms): 2,513 to 5,210 s each on 4 vCPUs (AMD EPYC).", "r²SCAN relaxation of the glass in our DFT code, 6 runs (109 atoms): 321 to 1,168 s each on 16 vCPUs (AMD EPYC, Intel Xeon).", "levels of the glass in our DFT code, once with HSE06 and twice with dielectric-dependent PBE0, 6 runs (109 atoms): 305 to 1,242 s each on 16 vCPUs (AMD EPYC, Intel Xeon).", "melt and quench of the insulator on the channel with PET-MAD, 10 runs (276 atoms): 651 to 3,178 s each on 16 vCPUs (AMD EPYC, Intel Xeon).", "r²SCAN relaxation of the stack in our DFT code, 10 runs (372 atoms): 273 to 530 s each on 16 vCPUs (AMD EPYC, Intel Xeon)."]}